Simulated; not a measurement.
{"formula": "La2Zn3Al5", "space_group": "P-4m2", "property": "orbital make-up of the electronic states", "method": {"name": "r²SCAN, with Löwdin's projections of the states", "program": "our DFT code", "known_error": "In our tests on 61 crystals, our DFT code and VASP agreed within 0.05 eV on a centre and 1 point on a share nine times in ten, but another choice of orbitals often changes a share by 10 to 60% of itself, and typically moves a centre by 0.1 eV, or by 0.3 for an early metal's d and 0.7 for a metal's p."}, "notes": ["Our DFT code projects the states on free atoms' orbitals, made orthogonal by Löwdin's method, and our own script averages over energy, so counts and shares are approximate.", "A shell's centre is the mean energy of the middle 80% of its filled states, over all its element's atoms, and its marks are the means around their 10% and 90% points. Its count includes its share of the bonds, so a formally empty shell has one too.", "In our tests against measurement (in arXiv:1505.05245 and arXiv:2007.11150), r²SCAN put the d states of Zn and Cd 1.6 to 3.2 eV too high.", "Energies are from the Fermi level, and states are counted down to −12 eV, or −17 for La 5d, Zn 3d and Al 3p. A shell may have gaps between its marks, so its centre is a mean and needn't be a level. Weight in a distant band can pull a mark far out, and the centre too.", "Densities of states are of both spins, and are converged to about 5%, except beside narrow peaks and in dips. Those at the Fermi level are averaged over about 0.1 eV, so beside a steep edge they take in its tail.", "The rest of the states lies in shells that aren't named, such as most elements' outer s, or in no orbital, as between the atoms. Most metals' empty p shells aren't projected on, so their neighbours' counts and shares take in part of that weight.", "The d shell of La is wide enough to take in part of the neighbours' states, so its weight in the filled states and at the Fermi level can be too high.", "The f shell of La is empty in the free atom, so its count is mixed in from other states, and its weight in the filled states and at the Fermi level depends much on the projection."], "values": {"filled_shells": {"La 5d": {"electrons_per_atom": 2.6, "centre_eV": -2.17, "lower_mark_eV": -6.2, "upper_mark_eV": -0.5}, "La 4f": {"electrons_per_atom": 0.1, "centre_eV": -1.64, "lower_mark_eV": -4.7, "upper_mark_eV": -0.3}, "Zn 3d": {"electrons_per_atom": 9.9, "centre_eV": -7.56, "lower_mark_eV": -7.9, "upper_mark_eV": -7.0}, "Al 3p": {"electrons_per_atom": 2.3, "centre_eV": -3.12, "lower_mark_eV": -7.1, "upper_mark_eV": -0.9}}, "states_at_the_fermi_level_per_eV_per_atom": 0.22, "mean_states_per_eV_per_atom_in_ranges_from_the_fermi_level": {"−1.5 to 0 eV": 0.43, "−0.3 to 0 eV": 0.24, "0 to 0.3 eV": 0.26, "0 to 1.5 eV": 0.47}, "shares_at_the_fermi_level_percent": {"Al 3p": 37, "La 5d": 35, "La 4f": 7, "Zn 3d": 1, "the rest": 21}, "states_at_the_fermi_level_per_eV_per_atom_of_its_element": {"La 5d": 0.38, "La 4f": 0.073, "Zn 3d": 0.006, "Al 3p": 0.16}}, "structure": {"cell": {"a": 4.332, "c": 10.756}, "sites": [["La", "2g", 0, 0.5, 0.2484], ["Zn", "1a", 0, 0, 0], ["Zn", "2g", 0, 0.5, 0.8747], ["Al", "1b", 0.5, 0.5, 0], ["Al", "1c", 0.5, 0.5, 0.5], ["Al", "1d", 0, 0, 0.5], ["Al", "2g", 0, 0.5, 0.6441]], "relaxed_in": "r²SCAN", "starting_structure": "a calculated one from the Alexandria database"}, "ground_state": {"method": "r²SCAN", "program": "our DFT code", "energy_above_hull_meV_per_atom": 33, "magnetic_order": "none"}, "notes_on_the_results": {"notes": ["Within 1.5 eV of the Fermi level the density of states, per eV and atom and averaged over about 0.1 eV, is highest (0.88) at the upper end of that range. Within 1.5 eV of the Fermi level it is lowest (0.21) at −0.05 eV.", "The remaining notes are on the crystal's structure and ground state.", "Another structure of this formula, one from Alexandria in space group Ibam, lies 31 meV per atom below the crystal."]}, "run_times": {"this_property": ["Our DFT code, r²SCAN single point with density of states (10 atoms, 256 k-points, 1,350-point k-mesh for the density of states): 27 s on 16 vCPUs (Intel Xeon)."]}}